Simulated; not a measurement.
{"formula": "Sc2Ti2O7", "space_group": "C2/m", "property": "core-level binding energy in X-ray photoemission", "of": {"line": "Ti 2p3/2"}, "method": {"name": "HSE06 without the valence electrons' spin–orbit coupling, with a core electron taken out of one atom in a supercell of 55 atoms, and the valence electrons relaxed (ΔSCF)", "program": "dft", "known_error": "In our tests without moments, this calculation in HSE06 missed 25 measured lines of B to Ti by 0.45 eV on average, mostly on the low side."}, "notes": ["The hole leaves the supercell charged. The DFT code adds 0.54 eV for its periodic images, with the electrons' permittivity of 4.1 to 4.5 that it gives in r²SCAN.", "Counted from the valence band's top, an energy tells as much of that top as of the atom's charge, and a spectrum that is counted from the Fermi level would lie higher.", "The energies are the calculation's own, with no measured line to set their scale. In the supercell, the DFT code's search for a lower state of the electrons was off. Satellites, vibrations and surfaces are left out.", "The remaining notes are on the crystal's structure and ground state.", "In a wide-gap oxide of Ti, V, Nb, Ta, Mo or W, the gap in r²SCAN is typically 0 to 15% below the measured edge of absorption, by our tests."], "structure": {"cell": {"a": 6.364, "b": 8.892, "c": 5.171, "beta": 100.38}, "sites": [["Sc", "4g", 0, 0.3126, 0], ["Ti", "4i", 0.2542, 0, 0.395], ["O", "2c", 0, 0, 0.5], ["O", "4i", 0.4318, 0, 0.7315], ["O", "8j", 0.2288, 0.1724, 0.1996]], "relaxed_in": "r²SCAN", "starting_structure": "a calculated one from the Materials Project"}, "values": {"binding_energy_from_the_valence_band_top_eV": 454.46, "counted_from": "the valence band's top"}, "ground_state": {"method": "r²SCAN", "program": "dft", "energy_above_hull_meV_per_atom": 10, "magnetic_order": "none"}, "notes_on_the_results": {"notes": ["The same calculation in plain r²SCAN gives 457.40 eV. Part of that difference is the core's own, and alike in all of the element's crystals."]}, "run_times": {"this_property": ["HSE06 single point (11 atoms, 30 k-points): 7 s on 16 vCPUs (AMD EPYC).", "r²SCAN DFPT permittivity and Born charges with their ground state (11 atoms, 75 k-points, 75-point k-mesh for the density and further k-points of its own for the field's response): 5 s on 16 vCPUs (AMD EPYC).", "pydefect, image-charge correction: 1 s on 4 vCPUs (AMD EPYC).", "HSE06 ΔSCF core-level binding energy from a ground state and a spin-polarised core-hole run (55 atoms, 6 k-points): 52 min on 16 vCPUs (Intel Xeon).", "r²SCAN single point (11 atoms, 30 k-points): 5 s on 4 vCPUs (AMD EPYC).", "r²SCAN ΔSCF core-level binding energy from a ground state and a spin-polarised core-hole run (55 atoms, 6 k-points): 59 s on 16 vCPUs (AMD EPYC).", "Together these used 14 vCPU-hours."]}}